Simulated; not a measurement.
{"title": "On bare NiO(100), one Ni atom takes 1 OCH₃", "sort": "removal by an acid", "process": "A model of a step in thermal atomic layer etching. Materials and reagents are varied systematically, so this pair needn't be a known or workable etch.", "surface": "bare NiO(100). The reacting atom is one of the top Ni atoms, chosen for its low coordination. It starts with 5 O as neighbours.", "notation": "Each energy is that of its equation's right side less the left, so it's negative where energy is released. What isn't in square brackets is a gas.", "series": [{"series": "On oxides, a metal atom takes 1 OCH₃", "what_changes": "the surface", "here": "bare NiO(100)"}, {"series": "On the (100) face of a rock-salt oxide, a metal atom takes 1 OCH₃", "what_changes": "the compound", "here": "NiO"}, {"series": "On bare NiO(100), one Ni atom takes 1 of an anionic ligand", "what_changes": "the ligand", "here": "OCH₃"}, {"series": "On bare NiO(100), one Ni atom takes one OCH₃ after another", "what_changes": "their number", "here": 1}], "method": {"slab": "The slab was cut from the crystal, at r²SCAN+rVV10's lattice, as a stoichiometric and nonpolar one whose ending the learned potential PET-MAD chose. Both its sides were relaxed in r²SCAN+rVV10 before its lowest atoms were held. Its ions start in high spin, in an antiferromagnetic order. The searches for lower electronic states keep that order, and no Hubbard U is used. For this record DFT relaxed all but the 64 held atoms of the slab's 160 (Ni₈₀O₈₀), in a periodic cell of 11.75 by 12.08 Å at 76° (1.38 nm²) that is 27.5 Å high.", "dft": "Plane-wave PAW DFT in our DFT code, with a cutoff of 570 eV (around which the plane waves fade out), the Γ point alone, Gaussian smearing of 0.02 eV and a dipole correction. Each gas is one molecule in a box, at the same cutoff. Structures were converged on r²SCAN+rVV10's own forces, to 0.03 eV/Å unless a doubt says otherwise, by our optimiser, in which a learned potential only chooses the next point. Each energy is then a single point with a search for lower electronic states, magnetic ones included. The values in HSE06-D3(BJ), rev-vdW-DF2, RPBE and ωB97M-V are such single points on r²SCAN+rVV10's structures, and not those methods' own minima or saddles. RPBE has no dispersion term, so can put a state that dispersion binds, as it does a large adsorbed molecule, far too high.", "search": "Each changed surface was searched with the potential PET-MAD-S 1.6, learned from r²SCAN without spin, with D3(BJ) added, in 432 relaxations from random starts, short hot dynamics, ligands placed anew, hops of anions and hops of protons. That potential was shown Mg in place of Ni, and Zn for the reacting atom. The lowest forms were then annealed and ranked again by a second learned potential, for further starts. Only forms in which every ligand is whole and bonded to the reacting atom, and no other metal atom has moved by over 1.6 Å, were counted. Those counts include a deeper search, from new starts and with more moves of anions, for the surface with 1 OCH₃ on its Ni atom and 1 H on its O atoms. Molecules' shapes and spins were searched with the learned potential OrbMol-v2. DFT relaxed the lowest one or few of each, and its own lowest is given. A lower form may exist."}, "known_errors": ["This sort missed our check against whether acetylacetone etches oxide powders continuously, a little or not at all, which tests only an order. Over 9 cases, the energy of an atom's whole removal from one flat face in r²SCAN+rVV10 put 7 of 20 like pairs (35%) in the measured order, where the mark was 75% and chance gives 50%. So these energies alone don't tell which oxides an acid etches. No other acid was tested. Split afterwards, 4 of 6 pairs of one valence were right, but only 3 of the other 14. The likely reason is that these energies lack the entropy of the gas that is used up, and so favour a metal that takes more ligands.", "A search with twice the effort and another seed led DFT to a form of one of the changed surfaces over 0.1 eV lower in 11 of 46 repeated cases (by up to 1.33 eV). Those repeats were made without any deeper search. On halides, slabs with 1.5 to 2.1 times the atoms changed 12 cases' energies by 0.076 eV on average (2.1% of their mean size), and by at most 0.22. VASP, on the same structures and where it found the same total moments, changed 26 cases' energies by 0.035 eV on average (1.3% of their mean size), and by at most 0.18. A finer k-mesh changed 24 cases' energies by 0.007 eV on average (0.2% of their mean size), and by at most 0.08.", "With two or more ligands on the atom, one search alone can miss a far lower form. ", "Molecules and crystals passed our check of the changes between like cases, against measured or tabulated enthalpies, which include the vibrations that these energies lack. r²SCAN+rVV10's mean errors, with their shares of the enthalpies' mean size, were 0.17 eV (5%) for 19 sublimations of halides, 0.10 eV (9%) for 13 gaseous dimers and adducts, 0.31 eV (33%) for 9 gas reactions that each exchange two to four F for Cl (half of it from InF₃ alone) and 0.33 eV (35%) for 4 reactions that form gaseous acetylacetonates. In the first two groups its values mostly lie above the enthalpies. On r²SCAN+rVV10's structures the four shares were 4, 8, 50 and 52% in HSE06-D3(BJ); 11, 10, 39 and 46% in rev-vdW-DF2; 43, 42, 41 and 53% in RPBE; 4, 5, 35 and 24% in ωB97M-V.", "Energies are electronic ones, extrapolated to no smearing, with no zero-point, thermal or entropy terms and no spin–orbit coupling. They hold for this slab and coverage, and the slab's size wasn't varied for this case.", "These are differences between minima. No barrier was calculated, nor any decomposition of the ligands, and each gas is the one written molecule, though some would condense or form larger ones."], "values": [{"quantity": "energy to take up the last ligand from its acid", "definition": "[the starting surface] + CH₃OH → [the surface with 1 OCH₃ on its Ni atom and 1 H on its O atoms]", "eV": {"r²SCAN+rVV10": 0.29, "HSE06-D3(BJ)": 0.48, "rev-vdW-DF2": 0.14, "RPBE": 0.73, "ωB97M-V": 0.45}, "agreement": "The 4 methods with dispersion agree on the sign, and span 0.34 eV, or 117% of r²SCAN+rVV10's value. RPBE, without dispersion, has the same sign as r²SCAN+rVV10."}], "notes": ["In the search for the surface with 1 OCH₃ on its Ni atom and 1 H on its O atoms, DFT met a form 1.16 eV lower in which a proton went back to a ligand or to a metal atom. That form was passed over, so the state may be metastable.", "HSE06-D3(BJ)'s values are less sure, since the program warned of the starting surface and the surface with 1 OCH₃ on its Ni atom and 1 H on its O atoms (dispersion reference change).", "D3's coefficients for Ni switch near these structures, by a step of about 0.07 eV for each such atom, so HSE06-D3(BJ)'s values, and any that build on them, are less sure."], "states": {"about": "All of these are r²SCAN+rVV10's, unless a key names another method. An atom's number is its place in the cell, and a bonded neighbour is any atom within about 1.3 times the sum of the covalent radii. Atoms' moments are Hirshfeld's. A slab's gap and edges are those of the whole thin slab at its k-points, surface states and underside included, so they aren't the material's own. The dipole is the whole cell's, and is positive where its positive end is on top. Numbers differ from state to state. Positions are those of the reacting atom, its ligands and their bonded neighbours, or of the atoms around a vacancy, with the vacuum along +z.", "each": [{"state": "the starting surface", "formula": "Ni₈₀O₈₀", "bonded_neighbours_Å": {"Ni76": "O123 2.05, O131 2.07, O142 2.07, O139 2.08, O138 2.08"}, "bonds_that_tie_it_to_the_surface_Å": {"Ni76": [2.05, 2.07, 2.07, 2.08, 2.08]}, "bader_charges_e": {"Ni76": 1.24}, "moments_muB": {"cell": 0.0, "Ni76": -1.6, "sizes on the other Ni": "1.55 to 1.60"}, "gap_eV": {"r²SCAN+rVV10": 1.92, "HSE06-D3(BJ)": 3.71}, "band_edges_from_the_vacuum_eV": {"r²SCAN+rVV10": {"highest_filled": -4.81, "lowest_empty": -2.89}, "HSE06-D3(BJ)": {"highest_filled": -5.58, "lowest_empty": -1.87}}, "dipole_e_Å": 0.0, "positions_Å": "Ni76 4.41 7.27 14.25; O123 4.41 7.30 12.20; O131 2.94 5.81 14.26; O138 2.94 8.74 14.26; O139 5.88 8.74 14.26; O142 5.88 5.81 14.26"}, {"state": "the surface with 1 OCH₃ on its Ni atom and 1 H on its O atoms", "formula": "Ni₈₀CH₄O₈₁", "other_starts_relaxed_by_dft_lie_higher_by_eV": [0.01, 0.02], "bonded_neighbours_Å": {"Ni76": "O161 2.10, O142 2.10, O131 2.11, O138 2.16, O139 2.16", "H166": "O129 0.97"}, "bonds_that_tie_it_to_the_surface_Å": {"Ni76": [2.1, 2.11, 2.16, 2.16]}, "ligands'_bonds_to_metal_atoms_Å": ["OCH₃: O161–Ni54 2.05, O161–Ni76 2.10"], "rise_from_its_starting_place_Å": 0.22, "bader_charges_e": {"Ni76": 1.26, "O161": -1.15, "sum over the ligands": -0.65}, "moments_muB": {"cell": 0.0, "Ni76": -1.6, "sizes on the other Ni": "1.55 to 1.61"}, "gap_eV": {"r²SCAN+rVV10": 1.72, "HSE06-D3(BJ)": 3.49}, "band_edges_from_the_vacuum_eV": {"r²SCAN+rVV10": {"highest_filled": -4.82, "lowest_empty": -3.1}, "HSE06-D3(BJ)": {"highest_filled": -5.63, "lowest_empty": -2.15}}, "dipole_e_Å": -0.09, "positions_Å": "Ni54 4.34 4.58 14.48; Ni76 4.41 7.17 14.47; O129 5.89 2.89 14.69; O131 2.82 5.83 14.11; O138 2.94 8.73 14.29; O139 5.88 8.74 14.29; O142 5.98 5.81 14.14; O161 4.43 5.84 16.10; C162 3.39 5.88 17.03; H163 3.39 4.98 17.66; H164 2.40 5.95 16.56; H165 3.50 6.75 17.70; H166 5.88 2.93 15.65"}, {"state": "CH₃OH", "formula": "CH₄O", "bonded_neighbours_Å": {"H1": "O2 0.96"}, "bader_charges_e": {"H1": 0.56, "O2": -1.11}}]}, "run_times": ["r²SCAN+rVV10 relaxation in our DFT code, with the learned potential PET-MAD choosing the steps, 5 runs (160 to 166 atoms): 346 to 1,457 s each on 16 vCPUs (AMD EPYC, Intel Xeon, Intel Xeon 6975P-C).", "r²SCAN+rVV10 single point in our DFT code, with a search for lower electronic states, 5 runs (160 to 166 atoms): 182 to 498 s each on 16 vCPUs (AMD EPYC, Intel Xeon).", "search for low forms with the learned potential PET-MAD and D3(BJ), 4 runs (161 to 166 atoms): 1,158 to 3,890 s each on 16 vCPUs (AMD EPYC, Intel Xeon).", "search for low forms with the learned potential PET-MAD and D3(BJ) (160 atoms): 2,071 s on 32 vCPUs (AMD EPYC).", "rev-vdW-DF2 single point in our DFT code, with a search for lower electronic states, 2 runs (160 to 166 atoms): 80 to 687 s each on 16 vCPUs (AMD EPYC, Intel Xeon).", "RPBE single point in our DFT code, with a search for lower electronic states, 2 runs (160 to 166 atoms): 66 to 234 s each on 16 vCPUs (AMD EPYC).", "HSE06-D3(BJ) single point in our DFT code, with a search for lower electronic states (160 atoms): 31 s on one H200.", "ωB97M-V single point in our DFT code, with a search for lower electronic states (160 atoms): 80 s on one H200.", "anneals by molecular dynamics, and relaxations with a learned potential, and not DFT (166 atoms): 149 s on one shared H100.", "HSE06-D3(BJ) single point in our DFT code, with a search for lower electronic states (166 atoms): 39 s on one H100.", "ωB97M-V single point in our DFT code, with a search for lower electronic states (166 atoms): 105 s on one H100.", "search for a molecule's low forms with the learned potential OrbMol-v2 (6 atoms): 9 s on 8 vCPUs (Intel Xeon).", "r²SCAN+rVV10 relaxation of a molecule in our DFT code, with the learned potential OrbMol-v2 choosing the steps (6 atoms): 14 s on 16 vCPUs (AMD EPYC).", "r²SCAN+rVV10 single point of a molecule in our DFT code, with a search for lower electronic states (6 atoms): 38 s on 8 vCPUs (AMD EPYC).", "rev-vdW-DF2 single point of a molecule in our DFT code, with a search for lower electronic states (6 atoms): 20 s on 8 vCPUs (AMD EPYC).", "RPBE single point of a molecule in our DFT code, with a search for lower electronic states (6 atoms): 15 s on 8 vCPUs (AMD EPYC).", "HSE06-D3(BJ) single point of a molecule in our DFT code, with a search for lower electronic states (6 atoms): 24 s on 8 vCPUs (AMD EPYC).", "ωB97M-V single point of a molecule in our DFT code, with a search for lower electronic states (6 atoms): 80 s on 8 vCPUs (AMD EPYC)."]}